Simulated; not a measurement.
{"material": "amorphous Ta₇₄Mg₁₉Al₇ oxide", "nominal_atomic_percent": {"Al": 2.23, "Mg": 6.04, "O": 68.2, "Ta": 23.53}, "how_its_cells_were_made": "The learned potential PET-MAD-S 1.6 cooled 6 melts of about 101 atoms (starting temperature 3800 to 4300 K) at 84 to 94 K/ps, with its pressure corrected to DFT's, to 45% of their starting temperature, and then to 300 K in a few ps. VASP, in r²SCAN+rVV10 without spin, then relaxed each glass's atoms and volume at 0 K. Springs kept the hot anions from pairing. So fast a quench leaves more disorder than a real glass has, and the composition may really crystallise or unmix.", "cell": "Number 3 of 6. One cell's values scatter about the glass's.", "atoms_in_the_cell": {"Al": 3, "Mg": 6, "O": 68, "Ta": 23}, "structure": {"method": "A learned potential's quench, last relaxed in r²SCAN+rVV10 by our DFT code.", "cubic_cell_side_angstrom": 10.879, "positions_angstrom": {"Al": [[8.36, 8.07, 1.25], [0.7, 7.24, 6.58], [5.16, 5.14, 3.66]], "Mg": [[5.55, 7.97, 5.61], [8.82, 9.05, 9.12], [5.44, 7.85, 10.62], [9.21, 3.06, 4.4], [1.6, 3.56, 0.0], [3.64, 9.41, 1.41]], "O": [[0.36, 7.4, 4.77], [2.58, 10.42, 8.43], [6.29, 5.67, 7.25], [10.64, 8.82, 9.92], [8.41, 4.93, 8.75], [2.84, 0.57, 5.42], [1.05, 5.05, 9.37], [10.68, 3.33, 1.11], [7.24, 8.09, 6.64], [8.19, 1.82, 0.46], [10.83, 1.15, 6.21], [2.27, 10.28, 0.19], [4.48, 9.69, 6.49], [3.49, 8.81, 4.21], [3.83, 10.86, 2.74], [7.05, 0.41, 7.0], [6.87, 2.89, 8.45], [6.15, 6.59, 4.33], [10.0, 8.76, 1.76], [8.33, 4.47, 0.88], [10.59, 3.68, 7.56], [9.44, 9.75, 7.45], [7.79, 7.3, 9.14], [9.22, 1.52, 8.43], [6.88, 4.74, 3.07], [0.86, 5.83, 2.05], [0.8, 10.42, 4.11], [4.47, 1.19, 9.55], [3.66, 5.88, 3.11], [1.46, 7.42, 0.08], [10.8, 0.3, 0.93], [4.67, 4.21, 5.12], [1.66, 7.55, 8.23], [4.66, 1.94, 7.03], [1.77, 2.38, 9.22], [8.27, 2.57, 2.82], [3.99, 7.57, 0.96], [1.79, 8.74, 6.18], [8.55, 5.59, 5.75], [9.54, 4.77, 3.54], [5.36, 9.82, 0.44], [4.94, 3.54, 2.46], [6.23, 3.96, 0.03], [5.55, 5.96, 9.75], [10.1, 7.02, 7.7], [7.07, 6.96, 0.63], [1.34, 5.57, 6.58], [9.84, 6.25, 10.82], [10.7, 1.97, 3.52], [3.48, 4.55, 8.0], [8.18, 9.37, 10.87], [6.89, 0.3, 9.68], [7.09, 9.03, 2.16], [6.16, 9.79, 4.52], [5.87, 1.42, 1.57], [8.78, 0.11, 4.86], [5.0, 1.48, 4.34], [8.44, 0.1, 2.27], [2.67, 2.39, 3.66], [2.0, 2.89, 6.1], [8.46, 2.66, 6.11], [1.78, 8.6, 2.23], [2.97, 4.85, 0.5], [8.49, 8.07, 4.32], [2.88, 1.96, 0.78], [4.02, 7.13, 6.61], [8.84, 6.66, 2.3], [4.29, 7.92, 8.91]], "Ta": [[8.03, 6.16, 4.0], [1.56, 4.12, 7.63], [6.03, 1.3, 8.31], [4.35, 10.48, 4.68], [10.05, 5.17, 1.73], [9.63, 1.64, 1.64], [4.66, 6.03, 8.05], [7.89, 9.73, 3.76], [3.15, 8.79, 7.63], [2.75, 6.3, 1.53], [6.97, 10.71, 0.67], [3.89, 2.61, 5.5], [3.96, 1.89, 2.31], [8.78, 3.22, 7.84], [1.53, 8.7, 4.16], [9.0, 0.44, 6.73], [2.71, 0.86, 9.84], [0.35, 6.84, 9.56], [0.53, 9.29, 0.72], [6.82, 3.24, 1.66], [7.37, 5.51, 10.36], [8.06, 6.67, 7.35], [1.09, 1.33, 4.79]]}}, "density": {"method": "The volume that VASP's r²SCAN+rVV10 gave after the learned potential's quench.", "known_error": "It was 4% from the measured density (root mean square) in 45 oxide glasses and dense films.", "g_per_cm3": 7.06}, "thermal_conductivity": {"method": "Calculated by the harmonic theory of Allen and Feldman, in r²SCAN+rVV10 without spin, by our plane-wave PAW DFT code. That relaxed the cell's atoms again at its volume, to 0.003 eV/Å, and found its force constants by perturbation theory, at 500 eV and Γ. They were interpolated to 4×4×4 wavevectors, with the long-ranged forces of the Born charges. A mode's diffusivity sums its couplings to the others by the heat flux, and we gave that sum's delta function a Gaussian's standard deviation of 1.2 meV, which is four spacings of the lower half of the modes. The modes have Bose–Einstein statistics, and the structure is frozen at every temperature. Anharmonicity, the long free paths of sound waves, any electrons' heat and a film's interfaces are left out.", "known_error": "It usually reads low, and it failed its check on films. For about 55 bulk oxide glasses at room temperature, it gave a median 0.8 of the measured value, and 0.65 to 1.1 for eight in ten. About a quarter of those were measured as diffusivities, which we multiplied by our own heat capacities. For 19 oxide and nitride films the median was 0.8 too, but that range was 0.5 to 1.6, and it predicted the changes between one laboratory's films no better than assuming none. In–Zn and In–Ga–Zn oxides read 0.45 to 0.75, and no oxide of Hf or Zr could be checked. Other temperatures are nearly unchecked, and the cold values can be much lower still, as Si₃N₄'s was at 100 K.", "at_300_k_w_per_m_k": 0.749, "along_x_y_and_z_at_300_k_w_per_m_k": [0.729, 0.729, 0.791], "by_temperature_w_per_m_k": {"100 K": 0.364, "150 K": 0.507, "200 K": 0.614, "250 K": 0.692, "300 K": 0.749, "400 K": 0.825, "500 K": 0.868, "600 K": 0.895}}, "dielectric_response": {"method": "Perturbation theory in r²SCAN+rVV10 by our DFT code, on a shifted 2×2×2 mesh, with the ions' part from the harmonic modes at Γ. One soft mode can dominate that part in a cell.", "known_error": "These weren't themselves checked against measurements. In 356 oxide cells both constants were a median 2% above those of a method in VASP, whose static constant erred by about 25% against measured oxides. That one was 1.6 to 1.8 times too high for five of nine films with much La or Zr, and only 0.4 to 0.6 of the four highest measured constants, those of Nb₂O₅, SrTa₂O₆, LaLuO₃ and a bismuth borate.", "electronic_dielectric_constant": 4.06, "static_dielectric_constant": 17.2, "mean_born_charges_e": {"Al": 3.27, "Mg": 2.28, "O": -2.35, "Ta": 5.92}}, "run_times": ["r²SCAN+rVV10 relaxation, perturbation theory with a field and Allen–Feldman sums in our DFT code (100 atoms): 509 s on 16 vCPUs (AMD EPYC)."]}